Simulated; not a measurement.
{"property": "migration barrier of a dopant or an impurity", "host": "La2O3", "host_structure": "hexagonal", "guest": "P", "defect": "interstitial P", "charge": -1, "unpaired_electrons": 0, "choice_of_charge": "A rough first look in r²SCAN tried the charges +5, +3, +1 and −1. This one was taken as the lowest of those over part of the gap. It needn't be the stable one at a given Fermi level.", "definition": "The highest point of the lowest path that was found on which the guest can travel without end in at least one direction, counted from the defect's lowest form (a form is a relaxed local minimum), at a fixed charge and spin. As for diffusion in equilibrium, the path needn't pass through that form, though a guest that starts there has to get out of it first. The guest may take a host atom's site while that atom stays beside it (within 3.3 Å for the lowest form, unless the path has a lower one, and about 4.7 Å on the way, or 0.3 Å more in the larger cell). It leaves out the energy to form the defect, and any trapping at others.", "method": "Plane-wave PAW DFT in our DFT code, on the host's r²SCAN lattice, with the supercell fixed and all atoms free. Forms were relaxed from many starts and joined by climbing-image elastic bands, in r²SCAN at 420 eV, in 90 sites with one mean-value k-point. The search then went on from its low forms and hops in 240 sites with the Γ point. In all it took 163 relaxations and 132 bands in r²SCAN. r²SCAN's barrier is from single points on the deciding structures, at 520 eV with one mean-value k-point. HSE06's adds to each of those the change from r²SCAN to HSE06 in the 90-site cell, where both relaxed the forms and the bands. HSE06 had no search of its own. The barrier has no spin polarisation. Single points at 420 eV, with the searches' k-points, then tested the lowest form and the highest saddle against r²SCAN's triplet and, if that lay under 2.5 eV above, against a start with opposite spins. Warnings about magnetism can come from those. A charged cell has a uniform background, and no correction, which would nearly cancel in a barrier. There is no zero-point, thermal, spin–orbit or added dispersion term.", "known_errors": "Against measured barriers of interstitials, r²SCAN missed 13 in covalent semiconductors, mostly silicon, by 0.11 eV on average (at worst 0.75 too low); 5 of H, Li and He in TiO₂, SnO₂ and In₂O₃ by 0.42 eV on average (at worst 1.15 too low); and 10 loosely measured ones, most in nitrides, by 0.43 eV on average (at worst 1.15 too low). HSE06 did about as well. None was of a halogen or in HfO₂, ZrO₂ or Al₂O₃, and a measured barrier can include trapping or be along a harder direction. The search can miss a lower form or path. A second one, with other random starts and twice the effort, moved 3 of 97 barriers by over 0.1 eV. VASP, on the same structures, came within 0.02 eV of 18 r²SCAN barriers of closed-shell defects in hosts with a gap, on average, and 0.11 at worst.", "migration_barrier_eV": {"r2SCAN": 1.07, "HSE06": 1.18}, "r2SCAN_barrier_is_for_travel": "within the (0 0 1) plane", "directions": {"about": "These are r²SCAN's as relaxed, and those by extent count from form A. Directions and planes are in the conventional cell, and stand for their equivalents, which together may span more dimensions than one path does. All but the lowest had a lighter search, and so are upper bounds.", "r2SCAN_barriers_by_extent_of_travel_eV": {"within the (0 0 1) plane": 1.07, "in all three dimensions": 1.77}, "if_it_never_rests_on_a_host_site": {"r2SCAN_barrier_eV": 0.54, "from_a_form_whose_r2SCAN_energy_is_eV": 0.75, "which_is": "P 0.8 Å from a site of O, with a displaced O atom 1.7 Å from it. Nearest to the guest are 1 O at 1.72 Å."}}, "path": {"about": "Structures and energies here are r²SCAN's as relaxed, before the final single points, and energies count from form A. A letter stands for all of a form's copies by symmetry, and a hop may be taken either way. Up to five of the lowest forms are listed, with those on the path. Other atoms than those named may lie well off their sites.", "forms": {"A": {"r2SCAN_energy_eV": 0.0, "is": "P on a site of O, with a displaced O atom 1.7 Å from it. Nearest to the guest are 1 O at 1.67 Å."}, "B": {"r2SCAN_energy_eV": 0.17, "is": "P on a site of O, with a displaced O atom 1.7 Å from it. Nearest to the guest are 1 O at 1.68 Å."}, "C": {"r2SCAN_energy_eV": 0.75, "is": "P 0.8 Å from a site of O, with a displaced O atom 1.7 Å from it. Nearest to the guest are 1 O at 1.72 Å."}, "D": {"r2SCAN_energy_eV": 0.79, "is": "P between the sites. Nearest to the guest are 1 O at 1.77 Å."}, "E": {"r2SCAN_energy_eV": 0.84, "is": "P 0.6 Å from a site of O, with a displaced O atom 1.7 Å from it. Nearest to the guest are 1 O at 1.70 Å."}}, "hops": [{"hop": 1, "between": ["C", "E"], "largest_moves": "O by 0.9 Å and P by 0.6 Å", "r2SCAN_energies_along_it_eV": [0.75, 0.82, 0.9, 0.86, 0.84]}, {"hop": 2, "between": ["C", "C"], "largest_moves": "P by 1.4 Å", "r2SCAN_energies_along_it_eV": [0.75, 0.82, 1.07, 0.83, 0.75], "is_the_highest": true}], "a_sequence_of_hops_that_repeats": [1, 1, 2], "at_the_highest_saddle": "Nearest to the guest are 2 O at 2.11 Å and 2 La at 2.64 Å.", "r2SCAN_top_of_the_lowest_path_found_that_passes_through_A_as_relaxed_eV": 1.77}, "r2SCAN_as_relaxed_by_sites_in_the_supercell_eV": {"90": 1.02, "240": 1.07, "90, for the larger cell's form and saddle": 1.02}, "structures": {"about": "The cells are the host's r²SCAN ones. The atoms are those within 4.5 Å of the guest, in Å from it, as r²SCAN relaxed them. The saddle needn't lie beside the lowest form.", "space_group": "P-3m1 (164)", "conventional_cell_ang": [[3.936, 0.0, 0.0], [-1.968, 3.408, 0.0], [0.0, 0.0, 6.124]], "supercell_ang": [[15.743, 0.0, 0.0], [-7.872, 13.634, 0.0], [0.0, 0.0, 18.372]], "lowest_form": ["P 0.00 0.00 0.00", "O 0.00 0.00 -1.67", "La -2.05 1.18 -1.56", "La 2.05 1.18 -1.56", "La 0.00 -2.37 -1.56", "La 2.07 -1.19 1.69", "La -2.07 -1.19 1.69", "La 0.00 2.39 1.69", "O -1.95 1.12 2.34", "O 1.95 1.12 2.34", "O 0.00 -2.25 2.34", "O -2.15 -1.24 -2.21", "O 2.15 -1.24 -2.21", "O 0.00 2.48 -2.21", "O 3.99 0.03 0.11", "O -1.97 -3.47 0.11", "O -2.02 3.45 0.11", "O 2.02 3.45 0.11", "O -4.00 0.03 0.11", "O 1.97 -3.47 0.11"], "highest_saddle": ["P 0.00 0.00 0.00", "O -0.86 0.49 1.87", "O 0.86 -0.49 -1.87", "La 1.27 -0.74 2.19", "La -1.27 0.74 -2.19", "O 3.04 0.45 1.03", "O 1.13 -2.86 1.03", "O -1.13 2.86 -1.03", "O -3.04 -0.45 -1.03", "La -0.97 2.81 1.43", "La -2.92 -0.57 1.43", "La 2.92 0.57 -1.43", "La 0.97 -2.81 -1.43", "O 1.32 1.85 3.23", "O 0.94 2.06 -3.23", "O -0.94 -2.06 3.23", "O -1.32 -1.85 -3.23", "O 0.96 3.95 0.86", "O -2.94 -2.81 0.86", "O 2.94 2.81 -0.86", "O -0.96 -3.95 -0.86", "La 2.94 2.80 1.58", "La 0.95 3.94 -1.58", "La -2.94 -2.80 -1.58", "La -0.95 -3.94 1.58"]}, "warnings_in_any_run_including_those_set_aside": {"cutoff_below_recommended": "The cutoff of 420 eV is below the recommended 500 eV.", "neb_end_point": "The last end point is at least 0.042 eV higher than another geometry on the same side of the energy maximum, so the barrier from this end point is underestimated.", "lost_moment": "An atom or the cell lost its initial magnetic moment."}, "run_times": ["a first look at one charge, with several r²SCAN relaxations side by side, in our DFT code (91 atoms): 399 s on 16 vCPUs (AMD EPYC).", "a stretch of the search, which is many r²SCAN relaxations and elastic bands, in our DFT code, 7 runs (91 to 241 atoms): 2,202 to 6,941 s each on 16 vCPUs (AMD EPYC).", "r²SCAN single point, in our DFT code, 2 runs (91 atoms): 35 to 73 s each on 16 vCPUs (AMD EPYC).", "r²SCAN single point, at the higher cutoff and on the finer mesh, in our DFT code, 4 runs (241 atoms): 140 to 176 s each on 16 vCPUs (AMD EPYC).", "relaxations in r²SCAN and then in HSE06, in our DFT code, 2 runs (91 atoms): 146 to 173 s each on 16 vCPUs (AMD EPYC).", "elastic bands in r²SCAN and then in HSE06, with their ends' relaxations, in our DFT code, 2 runs (91 atoms): 617 to 634 s each on 16 vCPUs (AMD EPYC).", "HSE06 single point, in our DFT code (91 atoms): 91 s on 16 vCPUs (AMD EPYC).", "r²SCAN single points that test a closed shell against spin-polarised states, in our DFT code (241 atoms): 1,079 s on 16 vCPUs (AMD EPYC).", "r²SCAN and HSE06 single points that test a closed shell against spin-polarised states, in our DFT code, 2 runs (91 atoms): 365 to 416 s each on 16 vCPUs (AMD EPYC)."]}